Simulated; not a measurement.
{"formula": "Co7(TeO3)4Br6", "space_group": "C2/c", "property": "Bader charges", "method": {"name": "r²SCAN+U (U = 2.3 eV on Co), with Bader's analysis of the density", "program": "our DFT code", "known_error": "In our tests on over 100 crystals, our DFT code's and VASP's mean charges of an element differed by 0.01 e in the median, and by about 0.3 e at most, in perchlorates, where our DFT code's match a calculation with all the electrons."}, "notes": ["Sites are numbered by element in the order of the structure's list, and are given only where an element's atoms differ by 0.05 e or more.", "A Bader charge is not an oxidation state: in a salt it's usually smaller, and in an alloy it also counts how the atoms share the space.", "Our own script averages the atoms' charges, and gives any maximum of the density on a bond between two like atoms of a non-metal or metalloid to those atoms.", "The values leave out spin–orbit coupling.", "The remaining notes are on the crystal's structure and ground state.", "In our tests on oxides, the gap in r²SCAN with a U missed measured ones by 0.5 eV on average, and was about as often too wide as too narrow.", "r²SCAN+U can choose the wrong magnetic order, or give one to a crystal that really has none."], "values": {"mean_charges_e": {"Co": 1.35, "Te": 2.33, "Br": -0.63, "O": -1.25}, "charges_of_unlike_sites_e": {"Co1": 1.28, "Co2": 1.35, "Co3": 1.37, "Co4": 1.38, "Br1": -0.64, "Br2": -0.66, "Br3": -0.59}, "mean_basin_volumes_Å3": {"Co": 10.4, "Te": 21.0, "Br": 36.0, "O": 13.6}}, "structure": {"cell": {"a": 20.838, "b": 8.573, "c": 14.76, "beta": 124.43}, "sites": [["Co", "4a", 0, 0, 0], ["Co", "8f", 0.1629, 0.1048, 0.1601], ["Co", "8f", 0.2109, 0.307, 0.8782], ["Co", "8f", 0.2112, 0.3201, 0.3813], ["Te", "8f", 0.1185, 0.009, 0.4015], ["Te", "8f", 0.1784, 0.5025, 0.1416], ["Br", "8f", 0.0485, 0.2435, 0.1441], ["Br", "8f", 0.092, 0.1814, 0.6781], ["Br", "8f", 0.1157, 0.4865, 0.8862], ["O", "8f", 0.0958, 0.0295, 0.007], ["O", "8f", 0.1843, 0.18, 0.4716], ["O", "8f", 0.1984, 0.1366, 0.9601], ["O", "8f", 0.2114, 0.2985, 0.1435], ["O", "8f", 0.2258, 0.4983, 0.3001], ["O", "8f", 0.2318, 0.1114, 0.3262]], "relaxed_in": "r²SCAN+U (U = 2.3 eV on Co)", "starting_structure": "a calculated one from the Materials Project"}, "ground_state": {"method": "r²SCAN+U", "program": "our DFT code", "energy_above_hull_meV_per_atom": 0, "magnetic_order": "ferrimagnetic"}, "run_times": {"this_property": ["Our DFT code, r²SCAN+U single point with Bader charges (58 atoms, 45 k-points, spin-polarised): 4.9 min on 16 vCPUs (AMD EPYC)."]}}